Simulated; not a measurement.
{"formula": "Zn2TeS", "space_group": "P-4m2", "property": "effective masses", "method": {"name": "r²SCAN without spin–orbit coupling or phonons, as the bare bands' conductivity masses, averaged over each edge's carriers at 300 K", "program": "The DFT code and BoltzTraP2 26.3.1", "known_error": "In our tests against HSE06 with spin–orbit coupling, r²SCAN's mean masses were 8% off for the electrons of 12 semiconductors and 13% off for the holes of nine, which were mostly too light."}, "notes": ["A carrier's mass is the harmonic mean over directions.", "The distance to the next band is the least at one k-point, among the states within 0.1 eV of the edge.", "Spin–orbit coupling on its heavy atoms can change the masses markedly.", "Spin–orbit coupling splits a degenerate valence top, and can make the holes' density-of-states mass lighter.", "The remaining notes are on the crystal's structure and ground state.", "The gap in r²SCAN is typically 20 to 30% too narrow, by our tests.", "With spin–orbit coupling a gap in r²SCAN is usually too narrow, so it needn't be nearer the real one than the gap without."], "values": {"electron_mass_mₑ": 0.18, "electron_masses_by_direction_mₑ": {"in the ab plane": 0.19, "along c": 0.17}, "electron_density_of_states_mass_mₑ": 0.17, "effective_density_of_conduction_states_at_300_K_per_cm3": 1.8e+18, "conduction_bottom_at": "Γ", "distance_to_the_next_conduction_band_eV": 1.59, "hole_mass_mₑ": 0.46, "hole_masses_by_direction_mₑ": {"in the ab plane": 0.38, "along c": 0.78}, "hole_density_of_states_mass_mₑ": 1.4, "effective_density_of_valence_states_at_300_K_per_cm3": 4e+19, "valence_top_at": "Γ", "distance_to_the_next_valence_band_eV": 0.0}, "structure": {"cell": {"a": 4.081, "c": 5.728}, "sites": [["Zn", "2g", 0, 0.5, 0.2813], ["Te", "1a", 0, 0, 0], ["S", "1c", 0.5, 0.5, 0.5]], "relaxed_in": "r²SCAN", "starting_structure": "a calculated one from the Open Quantum Materials Database"}, "ground_state": {"method": "r²SCAN", "program": "dft", "energy_above_hull_meV_per_atom": 68, "magnetic_order": "none"}, "notes_on_the_results": {"notes": ["Two bands meet at the valence top."]}, "run_times": {"this_property": ["r²SCAN single point with band energies, 6 runs (4 atoms, 96 k-points): from 8 s (bands at 60 k-points) to 12 s (bands at 320 k-points) on 4 vCPUs (AMD EPYC), summing to 60 s.", "BoltzTraP2, band interpolation and Boltzmann transport (4 atoms, 4 bands, 700 irreducible k-points): 32 s on 4 vCPUs (AMD EPYC).", "Together these used 6.1 vCPU-minutes."]}}